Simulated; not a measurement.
{"formula": "NaCa2PuBr8", "space_group": "P2/m", "property": "electric field gradients and quadrupole couplings", "method": {"name": "r²SCAN+U (U = 1 eV on Pu)", "program": "dft", "known_error": "In our tests on 74 crystals, none a known magnet or with a U, 83 quadrupole couplings lay typically 10% from the measured ones, but small ones can be far off, and in four salts with nearly degenerate d orbitals Fe's Mössbauer splittings were mostly 1.6 to 3 times too large."}, "notes": ["The gradients are for atoms at rest. Vzz is the tensor's principal value of largest size. A coupling is the size of eQVzz/h, for the isotope's tabulated quadrupole moment Q (Stone, IAEA, INDC(NDS)-0833, 2021). A site's number counts its element's sites in the structure's order.", "Spin–orbit coupling is left out, which can move the gradients at and beside Pu. In our tests it moved some heavy elements' by next to nothing, and Bi's in Bi₂Se₃ by over half.", "The remaining notes are on the crystal's structure and ground state.", "With spin–orbit coupling a gap in r²SCAN+U is usually too narrow, so it needn't be nearer the real one than the gap without.", "r²SCAN+U can choose the wrong magnetic order, or give one to a crystal that really has none."], "caution": "Some of these results are doubtful; see the notes after them.", "structure": {"cell": {"a": 6.616, "b": 8.723, "c": 6.958, "beta": 90.24}, "sites": [["Na", "1a", 0, 0, 0], ["Ca", "2l", 0.5, 0.2394, 0.5], ["Pu", "1b", 0, 0.5, 0], ["Br", "2m", 0.265, 0, 0.3373], ["Br", "2n", 0.263, 0.5, 0.3395], ["Br", "4o", 0.2395, 0.2581, 0.8368]], "relaxed_in": "r²SCAN+U (U = 1 eV on Pu)", "starting_structure": "a calculated one from the Alexandria database"}, "values": {"sites": {"Na": {"Vzz_1e21_V_per_m2": -0.25, "asymmetry": 0.51, "isotope": "23Na", "quadrupole_coupling_size_MHz": 0.634, "highest_NQR_line_MHz": 0.33}, "Ca": {"Vzz_1e21_V_per_m2": -0.67, "asymmetry": 0.45, "isotope": "43Ca", "quadrupole_coupling_size_MHz": 0.662, "highest_NQR_line_MHz": 0.139}, "Pu": {"Vzz_1e21_V_per_m2": null}, "Br1": {"Vzz_1e21_V_per_m2": -9.41, "asymmetry": 0.01, "Vzz_axis": "at 85° to its shortest bond (to Ca)", "isotope": "79Br", "quadrupole_coupling_size_MHz": 70.3, "highest_NQR_line_MHz": 35.1}, "Br2": {"Vzz_1e21_V_per_m2": -12.3, "asymmetry": 0.85, "Vzz_axis": "at 84° to its shortest bond (to Pu)", "isotope": "79Br", "quadrupole_coupling_size_MHz": 92.1, "highest_NQR_line_MHz": 51.3}, "Br3": {"Vzz_1e21_V_per_m2": 11.4, "asymmetry": 0.77, "isotope": "79Br", "quadrupole_coupling_size_MHz": 85.2, "highest_NQR_line_MHz": 46.6}}}, "ground_state": {"method": "r²SCAN+U", "program": "dft", "energy_above_hull_meV_per_atom": 20, "magnetic_order": "ferromagnetic", "kind_of_order_is_decided_in_this_method": false}, "notes_on_the_results": {"notes": ["In 10²¹ V/m², Vzz comes out as −11.6 (asymmetry 0.79) at Pu. That isn't given as a value, since the f shell may be partly filled, and this calculation can't be relied on for which of its orbitals are filled.", "By Löwdin's projections, Br1's p orbital along the axis of Vzz holds 1.91 electrons, and the two across it 1.83 each on average; Br2's p orbital along the axis of Vzz holds 1.88 electrons, and the two across it 1.78 each on average; Br3's p orbital along the axis of Vzz holds 1.74 electrons, and the two across it 1.85 each on average. These counts move charge from anions to cations, so they compare only between sites with like neighbours, and to about 0.03 electron. In our tests an imbalance of under 0.2 electron followed the gradient poorly.", "The gradients are those of the magnetic state, whose order, uneven filling of the orbitals or slight distortion can give a site a gradient or an asymmetry that the structure's symmetry forbids. Where it makes a site's atoms differ, the largest is given. Vzz runs from +9.6 to +11.4 at Br3. An NQR line leaves out the hyperfine field of that order, which would split it.", "Where the asymmetry is near 1, Vzz's sign and axis say little.", "The remaining notes are on the crystal's structure and ground state.", "The ground state's moments on plutonium are the spins alone, without the orbital moments that spin–orbit coupling brings. The real moments on plutonium, and their order, may be quite different, or they may vanish.", "The magnetic order is undecided, since the lowest states are too close to rank with confidence.", "An order of the f orbitals strains the crystal by up to 0.2%, which is averaged out in the structure that is given.", "The electrons with a U may settle in several states, and this is the lowest that a search found in this cell."]}, "run_times": {"this_property": ["r²SCAN+U single point with electric field gradients (12 atoms, 96 k-points, spin-polarised): 51 s on 16 vCPUs (Intel Xeon).", "r²SCAN+U single point (12 atoms, 96 k-points, spin-polarised): 22 s on 16 vCPUs (AMD EPYC).", "Together these used 19 vCPU-minutes."]}}